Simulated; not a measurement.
{"formula": "NbVIr2Ge2", "space_group": "Pm", "property": "Mössbauer parameters", "of": {"nucleus": "193Ir"}, "method": {"name": "r²SCAN", "program": "dft", "known_error": "These runs use's own PAW data, which differ from the ground state's."}, "notes": ["Spin–orbit coupling is left out, which can move the gradients at and beside Ir. In our tests it moved some heavy elements' by next to nothing, and Bi's in Bi₂Se₃ by over half.", "Where the asymmetry is near 1, the signs and Vzz's axis say little.", "The remaining notes are on the crystal's structure and ground state.", "In an intermetallic compound, boride, carbide or silicide of a transition metal, the gap in r²SCAN can be too wide as well as too narrow."], "values": {"sites": {"Ir1": {"isomer_shift_mm_per_s": 1.39, "quadrupole_splitting_mm_per_s": -0.11, "Vzz_1e21_V_per_m2": -0.68, "asymmetry": 0.23, "Vzz_axis": "at 18° to its shortest bond (to Nb)"}, "Ir2": {"isomer_shift_mm_per_s": 1.34, "quadrupole_splitting_mm_per_s": -1.01, "Vzz_1e21_V_per_m2": -6.53, "asymmetry": 0.11, "Vzz_axis": "along its bonds to Ge and Nb"}, "Ir3": {"isomer_shift_mm_per_s": 1.23, "quadrupole_splitting_mm_per_s": -1.44, "Vzz_1e21_V_per_m2": -8.55, "asymmetry": 0.76, "Vzz_axis": "along a"}, "Ir4": {"isomer_shift_mm_per_s": 1.29, "quadrupole_splitting_mm_per_s": -1.0, "Vzz_1e21_V_per_m2": -6.5, "asymmetry": 0.06, "Vzz_axis": "along its bonds to Ge and Nb"}, "Ir5": {"isomer_shift_mm_per_s": 1.29, "quadrupole_splitting_mm_per_s": -1.3, "Vzz_1e21_V_per_m2": -7.6, "asymmetry": 0.84, "Vzz_axis": "along b"}, "Ir6": {"isomer_shift_mm_per_s": 1.4, "quadrupole_splitting_mm_per_s": 1.32, "Vzz_1e21_V_per_m2": 8.56, "asymmetry": 0.12, "Vzz_axis": "along its bonds to Ge and V"}, "Ir7": {"isomer_shift_mm_per_s": 1.34, "quadrupole_splitting_mm_per_s": -1.3, "Vzz_1e21_V_per_m2": -7.68, "asymmetry": 0.77, "Vzz_axis": "along b"}, "Ir8": {"isomer_shift_mm_per_s": 1.24, "quadrupole_splitting_mm_per_s": -1.0, "Vzz_1e21_V_per_m2": -6.49, "asymmetry": 0.06, "Vzz_axis": "along its bonds to Ge and Nb"}}, "mean_isomer_shift_mm_per_s": 1.31}, "structure": {"cell": {"a": 8.336, "b": 4.171, "c": 12.502, "beta": 109.47}, "sites": [["Nb", "1a", 0, 0, 0], ["Nb", "1a", 0.2512, 0, 0.4968], ["Nb", "1a", 0.5024, 0, 0.9991], ["Nb", "1b", 0.1236, 0.5, 0.7464], ["V", "1a", 0.7473, 0, 0.4949], ["V", "1b", 0.3773, 0.5, 0.2491], ["V", "1b", 0.6254, 0.5, 0.7448], ["V", "1b", 0.8752, 0.5, 0.2501], ["Ir", "1a", 0.1871, 0, 0.8737], ["Ir", "1a", 0.4414, 0, 0.37], ["Ir", "1a", 0.6869, 0, 0.8681], ["Ir", "1a", 0.9324, 0, 0.3719], ["Ir", "1b", 0.0647, 0.5, 0.1296], ["Ir", "1b", 0.3194, 0.5, 0.6236], ["Ir", "1b", 0.567, 0.5, 0.1282], ["Ir", "1b", 0.8055, 0.5, 0.6177], ["Ge", "1a", 0.1261, 0, 0.2509], ["Ge", "1a", 0.3778, 0, 0.7477], ["Ge", "1a", 0.6268, 0, 0.2489], ["Ge", "1a", 0.8699, 0, 0.7425], ["Ge", "1b", 0.2524, 0.5, 0.003], ["Ge", "1b", 0.5008, 0.5, 0.4935], ["Ge", "1b", 0.7508, 0.5, 0.9976], ["Ge", "1b", 0.9964, 0.5, 0.4958]], "relaxed_in": "r²SCAN", "starting_structure": "a calculated one from the Open Quantum Materials Database"}, "ground_state": {"method": "r²SCAN", "program": "dft", "energy_above_hull_meV_per_atom": 13, "magnetic_order": "none"}, "notes_on_the_results": {"notes": ["The parameters are for atoms at rest. Velocities are for the γ ray of 73 keV. The splitting has the sign of eQVzz, for the ground level's tabulated quadrupole moment Q of +751 mb (Stone, IAEA, INDC(NDS)-0833, 2021). A site's number counts its element's sites in the structure's order.", "By Löwdin's projections in the DFT code, Ir3's d orbitals hold 7.97 electrons, and dxy + dx²−y² − (dxz + dyz)/2 − dz² is −0.01, with z along the axis of Vzz; Ir6's d orbitals hold 7.94 electrons, and dxy + dx²−y² − (dxz + dyz)/2 − dz² is +0.01, with z along the axis of Vzz; Ir7's d orbitals hold 7.96 electrons, and dxy + dx²−y² − (dxz + dyz)/2 − dz² is 0.00, with z along the axis of Vzz. These counts move charge from anions to cations, so they compare only between sites with like neighbours, and to about 0.03 electron. A positive imbalance makes Vzz more positive, but uneven p orbitals, which aren't counted, often outweigh it.", "The isomer shift is against Ir metal, from the density at the nucleus by a straight line that is fitted to the measured shifts of 7 sites. So few sites make the known error itself unsure, and five of them are complex ions, which we calculated in salts of our own choice."]}, "run_times": {"this_property": ["r²SCAN single point with electric field gradients (24 atoms, 120 k-points): 58 s on 4 vCPUs (AMD EPYC).", "r²SCAN single point (24 atoms, 120 k-points): 67 s on 16 vCPUs (AMD EPYC).", "Together these used 22 vCPU-minutes."]}}